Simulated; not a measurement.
{"formula": "WMoSe4", "space_group": "P-6m2", "property": "band gap", "method": {"name": "HSE06, without phonons or spin–orbit coupling, but for the values that name the coupling", "program": "dft", "known_error": "In our tests on 150 semiconductors to which it gave 1 to 4 eV, HSE06 missed the measured gap by 0.3 eV on average, and was up to about 1 eV too narrow in ionic ones."}, "notes": ["The change that spin–orbit coupling makes to the gap is from HSE06 made self-consistent with it.", "In our tests on 16 gaps under 4 eV, HSE06 with the coupling was 0.2 eV narrower than measured on average, and it can be 1 eV narrower in an ionic crystal."], "structure": {"cell": {"a": 3.305, "c": 13.125}, "sites": [["W", "1a", 0, 0, 0], ["Mo", "1d", "1/3", "2/3", 0.5], ["Se", "2h", "1/3", "2/3", 0.1267], ["Se", "2i", "2/3", "1/3", 0.3737]], "relaxed_in": "r²SCAN+rVV10", "starting_structure": "a calculated one from the Open Quantum Materials Database"}, "values": {"band_gap_eV": 1.42, "gap_type": "indirect", "valence_top_at": "Γ", "conduction_bottom_at": "K", "least_direct_gap_eV": 1.64, "least_direct_gap_at": "H", "band_gap_with_spin_orbit_eV": 1.29, "gap_type_with_spin_orbit": "indirect, but nearly direct", "least_direct_gap_with_spin_orbit_eV": 1.3}, "measured": ["Measured on Mo0.5W0.5Se2 (monolayer, P63/mmc): optical gap 1.63 eV (monolayer, 12 K, photoluminescence).", "Measured on Mo0.5W0.5Se2 (monolayer, P63/mmc): optical gap 1.57 eV (monolayer, 300 K, photoluminescence).", "Measured on MoWSe4 (alloy, P63/mmc): smallest direct gap 1.56 eV (optical absorption at room temperature)."], "ground_state": {"method": "r²SCAN+rVV10", "program": "dft", "energy_above_hull_meV_per_atom": 3, "band_gap_eV": 1.03, "band_gap_with_spin_orbit_eV": 0.96, "magnetic_order": "none"}, "notes_on_the_results": {"notes": ["The remaining notes are on the crystal's structure and ground state.", "The crystal's relaxation began in space group Amm2 with 6 atoms in the primitive cell, and ended within 0.03 Å of the higher symmetry of space group P-6m2."]}, "run_times": {"this_property": ["HSE06 single point with band energies, 2 runs (6 atoms): 9 s (30 k-points, bands at 3 k-points) and 35 s (128 k-points, bands at 4 k-points) on 16 vCPUs (AMD EPYC).", "HSE06+SOC single point with band energies (6 atoms, 30 k-points, bands at 3 k-points): 47 s on 16 vCPUs (AMD EPYC).", "Together these used 24 vCPU-minutes."]}}